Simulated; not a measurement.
{"formula": "KBaSbO4", "space_group": "I4mm", "property": "Mössbauer parameters", "of": {"nucleus": "121Sb"}, "method": {"name": "r²SCAN", "program": "dft", "known_error": "In our tests its isomer shifts missed 16 measured ones by 0.5 mm/s on average, and its quadrupole couplings missed 83 measured ones of various elements, three of them Sb's, by 10% in the median."}, "notes": ["The parameters are for atoms at rest. Velocities are for the γ ray of 37.13 keV. The coupling is eQVzz, for the ground level's tabulated quadrupole moment Q of −543 mb (Stone, IAEA, INDC(NDS)-0833, 2021).", "The isomer shift is against InSb, from the density at the nucleus by a straight line that is fitted to the measured shifts of 16 sites. In our tests that line put InSb itself at +0.47 mm/s, and not at zero. How well it ranks similar crystals hasn't been tested.", "Spin–orbit coupling is left out, which can move the gradients at and beside Sb. In our tests it moved some heavy elements' by next to nothing, and Bi's in Bi₂Se₃ by over half.", "The remaining notes are on the crystal's structure and ground state.", "The gap in r²SCAN is typically 20 to 30% too narrow, by our tests."], "structure": {"cell": {"a": 4.058, "c": 13.243}, "sites": [["K", "2a", 0, 0, 0], ["Ba", "2a", 0, 0, 0.3024], ["Sb", "2a", 0, 0, 0.6442], ["O", "2a", 0, 0, 0.4995], ["O", "2a", 0, 0, 0.7931], ["O", "4b", 0, 0.5, 0.1535]], "relaxed_in": "r²SCAN", "starting_structure": "a guess, made by putting other elements into another crystal's structure, and relaxing or resizing it with learned potentials"}, "values": {"sites": {"Sb": {"isomer_shift_mm_per_s": 7.47, "quadrupole_coupling_mm_per_s": 10.17, "Vzz_1e21_V_per_m2": -23.2, "asymmetry": 0, "Vzz_axis": "along c (towards a neighbouring O)"}}}, "ground_state": {"method": "r²SCAN", "program": "dft", "energy_above_hull_meV_per_atom": 0, "magnetic_order": "none"}, "notes_on_the_results": {"notes": ["By Löwdin's projections, Sb's valence shell holds 0.98 s and 1.81 p electrons, of which the p orbital along the axis of Vzz holds 0.61 electrons, and the two across it 0.60 each on average. These counts move charge from anions to cations, so they compare only between sites with like neighbours, and to about 0.03 electron. In our tests an imbalance of under 0.2 electron followed the gradient poorly. In a few test crystals an s electron was worth about −19 mm/s of shift, and a p electron +1."]}, "run_times": {"this_property": ["r²SCAN single point with electric field gradients (7 atoms, 400 k-points): 19 s on 4 vCPUs (Intel Xeon).", "r²SCAN single point (7 atoms, 400 k-points): 16 s on 4 vCPUs (Intel Xeon).", "Together these used 2.3 vCPU-minutes."]}}